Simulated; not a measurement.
{"formula": "BaMg2P2", "space_group": "P-3m1", "property": "shifts of the vibrations at Γ with pressure", "method": {"name": "harmonic modes at Γ, from force constants by displacements in r²SCAN+rVV10, in cells with 2% less and more volume, with the shape and atoms relaxed", "program": "The DFT code, with our own scripts for the modes and their slopes", "known_error": "In our tests on 14 insulators without moments, half of 62 measured slopes, all under 10 cm⁻¹ per GPa, were met within 0.4, and nine in ten within 1.1."}, "notes": ["A Grüneisen parameter is −d ln ν/d ln V, and a slope is that times the frequency over the bulk modulus, both at zero pressure and 0 K.", "In our tests, two codes' Grüneisen parameters differed by up to 0.15 for lines above 170 cm⁻¹, and mostly by up to 0.4 for those from 90 to 150, and none under 90 was compared. For a line near 90 cm⁻¹ that pressure softens fast, they were −5.9 and −4.4.", "Polar modes are taken at their transverse frequencies.", "The remaining notes are on the crystal's structure and ground state.", "The gap in r²SCAN+rVV10 is typically 20 to 30% too narrow, by our tests."], "structure": {"cell": {"a": 4.354, "c": 7.581}, "sites": [["Ba", "1a", 0, 0, 0], ["Mg", "2d", "1/3", "2/3", 0.3772], ["P", "2d", "1/3", "2/3", 0.7231]], "relaxed_in": "r²SCAN+rVV10", "starting_structure": "a calculated one from the Materials Project"}, "values": {"highest_mode_slope_cm-1_per_GPa": 4.8, "highest_mode_gruneisen_parameter": 0.86, "least_gruneisen_parameter_of_modes_from_50_cm-1": 0.8, "modes": [{"frequency_cm-1": 108, "symmetry": "Eu", "allowed_in": "infrared", "gruneisen_parameter": 1.8, "slope_cm-1_per_GPa": 3.4, "kinetic_energy_and_motion": "Ba 44%, Mg 29%, P 27%"}, {"frequency_cm-1": 156, "symmetry": "Eg", "allowed_in": "Raman", "gruneisen_parameter": 0.8, "slope_cm-1_per_GPa": 2.1, "kinetic_energy_and_motion": "P 62%, Mg 38%"}, {"frequency_cm-1": 156, "symmetry": "A2u", "allowed_in": "infrared", "gruneisen_parameter": 1.9, "slope_cm-1_per_GPa": 5.2, "kinetic_energy_and_motion": "P 46%, Ba 43%"}, {"frequency_cm-1": 265, "symmetry": "A1g", "allowed_in": "Raman", "gruneisen_parameter": 0.93, "slope_cm-1_per_GPa": 4.4, "kinetic_energy_and_motion": "Mg 89%"}, {"frequency_cm-1": 284, "symmetry": "A1g", "allowed_in": "Raman", "gruneisen_parameter": 1.11, "slope_cm-1_per_GPa": 5.6, "kinetic_energy_and_motion": "P 89%"}, {"frequency_cm-1": 289, "symmetry": "Eu", "allowed_in": "infrared", "gruneisen_parameter": 1.65, "slope_cm-1_per_GPa": 8.5, "kinetic_energy_and_motion": "Mg 52%, P 48%; stretches Mg–P"}, {"frequency_cm-1": 298, "symmetry": "Eg", "allowed_in": "Raman", "gruneisen_parameter": 1.7, "slope_cm-1_per_GPa": 9.0, "kinetic_energy_and_motion": "Mg 62%, P 38%; stretches Mg–P"}, {"frequency_cm-1": 313, "symmetry": "A2u", "allowed_in": "infrared", "gruneisen_parameter": 0.86, "slope_cm-1_per_GPa": 4.8, "kinetic_energy_and_motion": "Mg 69%, P 29%; stretches Mg–P"}], "bulk_modulus_GPa": 56, "percent_change_of_axes_for_1_percent_of_volume": {"a": 0.34, "c": 0.31}}, "ground_state": {"method": "r²SCAN+rVV10", "program": "dft", "energy_above_hull_meV_per_atom": 0, "magnetic_order": "none"}, "notes_on_the_results": {"notes": ["A separate calculation of its harmonic spectrum, by frozen waves, found no imaginary mode at its own wavevectors."]}, "run_times": {"this_property": ["r²SCAN+rVV10 relaxation in a fixed cell, 2 runs (5 atoms, 375 k-points, 1 step): 7 to 8 s each on 4 vCPUs (AMD EPYC).", "r²SCAN+rVV10 relaxation in a fixed cell, 3 runs (5 atoms, 375 k-points): from 5 s (2 steps) to 7 s (3 steps) on 16 vCPUs (AMD EPYC), summing to 17 s.", "r²SCAN+rVV10 finite-difference Γ-point phonons with their ground state, 3 runs (5 atoms, 144 k-points): 13 to 15 s each on 16 vCPUs (AMD EPYC), summing to 43 s.", "Together these used 17 vCPU-minutes."]}}